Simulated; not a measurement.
{"material": "amorphous SiO₂/largely crystalline HfO₂ with an oxide layer of 50% Al and 50% Ge", "family": "dipole layers between amorphous silica and largely crystalline hafnia", "design": {"dopant": "Ge", "codopant": "Al", "share": 50}, "added_cations_1e14_per_cm2": {"Al": 3.63, "Ge": 3.63}, "method": "Learned potentials made this structure. NEP89 quenched the two films, and PET-MAD relaxed them, and then, with every mass set to 25 u, melted the middle of the stack at 5000 K, held it at 3200 K for 4.5 ps, cooled it to 1400 K in 9 ps and then to 100 K, and relaxed it. r²SCAN at 500 eV (PAW, Γ point, dipole correction) then relaxed it for up to 12 steps, towards 0.12 eV/Å. Atoms tagged 0 stayed where the potentials put them, and those tagged 2 moved as one body. The undoped stacks' and crystalline oxides' values were calculated beforehand in the DFT code, with the same PAW files. A threshold shift is the vacuum step of a blank, which is the same stack with a layer of HfO₂, less this stack's.", "check_against_measurements": "This method missed its check: for six elements, differences between mean shifts were 0.32 V off, where 0.25 was allowed and predicting no change gives 0.44. That supports a large change's direction, and not its size. The other quantities are unchecked. Measured with Al alone, in other stacks: +40 mV for each 10¹⁴/cm² (Suarez-Segovia et al., IEEE Electron Device Letters), and +0.12 V for 0.56 nm of its oxide (Zheng et al., IEEE Transactions on Electron Devices, 2022). No measured shift was compared for Ge.", "limits": "There is no silicon channel, gate metal or fixed charge, and the layer was put at the interface by hand. The potentials have no explicit long-range electrostatics. PET-MAD's energies favour large dipoles more than r²SCAN's do, so it probably exaggerates differences between layers. The slab's free faces can set its gap. The melt's height is fixed by an assumed volume for each oxide, which the added thickness mostly repeats.", "note": "This is one small glass. Its step scatters from glass to glass by 0.6 to 1.2 V, depending on the layer, so only the mean of many is a prediction. A state's shares are as the DFT code divides it among the atoms, and another division would give other shares.", "zero_of_the_shifts": "The blank only adds HfO₂ to HfO₂, which should shift nothing, yet its vacuum step lies 0.26 ± 0.05 V from that of the stack with no layer, for an unknown cause. So the zero of these shifts is unsure by about that much, and those from the blank were mostly more negative than the measured ones.", "threshold_shift_of_all_cells_V": {"mean": 0.237, "standard_error": 0.084, "cells": 124, "mean_from_the_stack_with_no_layer": 0.502}, "r2SCAN": {"vacuum_step_hafnia_less_silica_eV": -2.739, "slab_gap_eV": 3.446, "highest_filled_state_shares": {"Si": 0.01, "O": 0.95, "Hf": 0.0, "Ge": 0.0, "Al": 0.03}, "lowest_empty_state_shares": {"Si": 0.0, "O": 0.48, "Hf": 0.33, "Ge": 0.18, "Al": 0.01}, "threshold_shift_V": 0.944, "largest_force_left_eV_per_angstrom": 0.099, "dopants": {"Al": {"effective_coordination_number": 3.82, "oxygen_bond_angstrom": 1.775, "share_of_its_oxygens_on_Si": 0.25, "share_of_its_oxygens_on_Hf": 0.42}, "Ge": {"effective_coordination_number": 4.07, "oxygen_bond_angstrom": 1.766, "share_of_its_oxygens_on_Si": 0.07, "share_of_its_oxygens_on_Hf": 0.67}}, "Si_O_Si_bridges": 46, "oxygens_on_one_Si": 4, "O_O_bonds": 0}, "structure_from_the_learned_potentials": {"cell_angstrom": [10.5, 10.5, 29.0], "elements": "Si O O Si O O Si O O O O O O O O O O O Si Si O Si O O O O Si Si O O Si O O Si Si O Si O Si Si O O O O Si Si O O O O O O O Si Si O O O Si Si Si O O Si O O O Si O O O Si O O O O Hf O O O O Hf O O O O Hf O O O O O O Hf O Hf O O Hf O O O O Hf Hf Hf Hf Hf O Hf Hf Hf Hf O Hf Hf Hf O Hf O O O O Hf O Hf O O O O O O O O O O Hf O O Hf O Hf O O Ge O O O Al Ge Al O Ge O O O O O O Al O Al O Ge O O", "tags": "0010011010001101100100001001101110110010011110000110110111001001011101011112112111121122221212222122122211212111212211221112211122121222112221121111111111111111111111", "positions_angstrom": [[9.808, 4.388, 6.225], [6.827, 3.411, 8.018], [0.193, 5.704, 9.945], [0.954, 9.727, 6.672], [6.502, 7.398, 5.676], [4.758, 6.684, 10.18], [2.958, 4.471, 9.304], [2.878, 5.903, 8.58], [8.674, 7.386, 10.032], [0.759, 0.532, 5.686], [5.803, 4.938, 6.228], [9.678, 7.114, 7.68], [4.796, 5.468, 12.55], [4.238, 1.21, 11.729], [9.866, 4.404, 7.839], [3.015, 8.366, 9.4], [9.556, 1.576, 12.147], [4.779, 7.23, 7.513], [6.358, 0.833, 6.66], [8.648, 0.368, 11.536], [8.28, 4.0, 5.83], [10.03, 7.358, 6.117], [0.396, 3.266, 5.732], [7.738, 0.859, 7.559], [6.297, 4.543, 10.483], [0.888, 8.255, 5.991], [6.811, 3.658, 6.422], [10.068, 6.913, 10.807], [2.342, 9.946, 11.414], [4.859, 0.7, 7.376], [0.122, 4.264, 9.239], [1.135, 5.766, 14.345], [6.019, 3.008, 12.513], [3.263, 0.778, 7.81], [5.848, 3.48, 9.319], [3.0, 4.807, 10.894], [3.914, 7.117, 8.856], [10.159, 9.804, 7.694], [5.799, 1.673, 11.577], [6.037, 6.415, 6.871], [4.265, 3.652, 8.837], [9.946, 6.398, 12.351], [5.948, 2.033, 9.997], [1.611, 3.705, 8.942], [3.846, 6.098, 11.431], [0.844, 1.93, 6.537], [7.196, 6.24, 8.03], [6.655, 10.052, 5.679], [10.175, 5.834, 5.55], [1.632, 1.995, 11.468], [2.875, 7.334, 11.848], [2.39, 1.992, 7.1], [0.631, 8.133, 10.702], [2.811, 0.948, 11.003], [7.415, 8.677, 6.073], [8.969, 9.682, 12.618], [10.005, 3.246, 10.318], [3.082, 0.972, 9.401], [9.21, 0.554, 8.206], [8.287, 7.394, 8.448], [0.142, 2.672, 11.709], [6.299, 2.237, 5.815], [8.869, 8.301, 5.429], [2.21, 8.45, 10.837], [10.222, 1.77, 7.736], [7.258, 5.392, 12.958], [7.038, 0.642, 11.773], [6.156, 4.606, 12.141], [7.6, 8.695, 7.716], [8.987, 0.32, 9.868], [2.43, 9.941, 7.34], [10.261, 5.288, 13.535], [3.182, 6.529, 16.159], [9.791, 7.829, 19.57], [6.309, 2.637, 18.834], [6.297, 8.985, 23.56], [6.359, 4.219, 17.281], [9.661, 9.866, 16.037], [2.798, 8.988, 23.562], [1.565, 0.446, 17.816], [5.161, 7.644, 17.602], [1.087, 6.844, 19.386], [9.926, 0.142, 19.692], [4.543, 6.582, 21.557], [6.343, 2.866, 15.858], [8.107, 0.817, 14.823], [4.541, 2.584, 23.134], [9.795, 6.546, 23.519], [1.045, 9.307, 21.748], [2.795, 3.733, 23.571], [9.916, 5.372, 19.789], [6.292, 1.291, 23.504], [8.861, 2.364, 17.336], [2.795, 10.422, 22.028], [1.037, 1.336, 21.549], [6.297, 10.422, 22.032], [4.541, 1.332, 21.548], [4.773, 8.31, 14.84], [9.796, 10.426, 22.034], [9.797, 8.99, 23.566], [9.688, 2.741, 19.719], [4.546, 9.305, 21.743], [8.045, 1.335, 21.552], [4.547, 7.838, 23.138], [1.004, 1.57, 19.52], [7.995, 1.554, 19.313], [1.042, 2.584, 23.139], [2.136, 1.726, 16.277], [6.29, 3.733, 23.561], [9.847, 4.047, 18.183], [8.007, 6.68, 19.42], [9.622, 9.268, 18.044], [8.048, 7.838, 23.139], [6.308, 7.975, 19.803], [6.293, 5.173, 22.038], [2.794, 5.174, 22.044], [2.876, 4.007, 18.296], [2.536, 3.847, 16.103], [1.046, 7.84, 23.144], [9.793, 1.294, 23.509], [1.013, 5.509, 17.586], [2.742, 5.45, 19.811], [6.252, 0.253, 19.854], [9.795, 5.176, 22.045], [8.048, 6.584, 21.556], [4.711, 6.659, 19.399], [2.602, 0.145, 19.981], [3.843, 2.289, 17.605], [8.046, 4.058, 21.751], [8.049, 9.307, 21.746], [4.65, 4.998, 18.011], [2.795, 6.545, 23.515], [7.987, 8.045, 17.858], [2.791, 1.291, 23.499], [1.044, 4.06, 21.756], [6.298, 6.542, 23.509], [6.288, 9.289, 18.236], [5.874, 10.44, 16.363], [4.54, 4.055, 21.746], [8.043, 2.587, 23.138], [9.792, 3.735, 23.571], [4.503, 1.429, 19.336], [2.862, 2.689, 19.848], [1.041, 6.587, 21.561], [6.478, 1.273, 15.254], [7.913, 7.93, 14.639], [8.083, 5.09, 17.911], [6.237, 5.789, 15.758], [7.616, 6.211, 14.49], [2.58, 9.476, 18.585], [8.676, 9.433, 14.356], [4.253, 10.088, 18.284], [4.576, 9.97, 15.095], [2.968, 7.935, 19.497], [6.346, 5.455, 19.914], [5.37, 0.677, 14.04], [1.082, 2.939, 17.985], [9.151, 5.306, 14.709], [0.409, 1.847, 15.456], [4.87, 6.969, 15.975], [3.046, 0.198, 15.418], [9.413, 1.204, 16.003], [0.154, 3.864, 12.825], [1.893, 5.471, 15.851], [7.966, 0.039, 18.027], [1.136, 8.495, 18.037]]}, "structure_after_r2SCAN": {"cell_angstrom": [10.5, 10.5, 29.0], "elements": "Si O O Si O O Si O O O O O O O O O O O Si Si O Si O O O O Si Si O O Si O O Si Si O Si O Si Si O O O O Si Si O O O O O O O Si Si O O O Si Si Si O O Si O O O Si O O O Si O O O O Hf O O O O Hf O O O O Hf O O O O O O Hf O Hf O O Hf O O O O Hf Hf Hf Hf Hf O Hf Hf Hf Hf O Hf Hf Hf O Hf O O O O Hf O Hf O O O O O O O O O O Hf O O Hf O Hf O O Ge O O O Al Ge Al O Ge O O O O O O Al O Al O Ge O O", "tags": "0010011010001101100100001001101110110010011110000110110111001001011101011112112111121122221212222122122211212111212211221112211122121222112221121111111111111111111111", "positions_angstrom": [[9.808, 4.388, 6.225], [6.827, 3.411, 8.018], [0.169, 5.636, 9.958], [0.954, 9.727, 6.672], [6.502, 7.398, 5.676], [4.8, 6.664, 10.153], [2.968, 4.474, 9.314], [2.878, 5.903, 8.58], [8.686, 7.395, 10.025], [0.759, 0.532, 5.686], [5.803, 4.938, 6.228], [9.678, 7.114, 7.68], [4.937, 5.426, 12.532], [4.215, 1.216, 11.693], [9.866, 4.404, 7.839], [3.054, 8.372, 9.414], [9.543, 1.474, 12.099], [4.779, 7.23, 7.513], [6.358, 0.833, 6.66], [8.669, 0.275, 11.409], [8.28, 4.0, 5.83], [10.03, 7.358, 6.117], [0.396, 3.266, 5.732], [7.738, 0.859, 7.559], [6.302, 4.483, 10.419], [0.888, 8.255, 5.991], [6.811, 3.658, 6.422], [10.084, 6.904, 10.749], [2.387, 9.889, 11.45], [4.859, 0.7, 7.376], [0.114, 4.213, 9.225], [1.337, 5.7, 13.949], [6.074, 2.912, 12.449], [3.263, 0.778, 7.81], [5.831, 3.422, 9.282], [3.071, 4.798, 10.909], [3.914, 7.117, 8.856], [10.159, 9.804, 7.694], [5.806, 1.577, 11.519], [6.037, 6.415, 6.871], [4.265, 3.652, 8.837], [9.952, 6.396, 12.294], [5.913, 1.967, 9.945], [1.624, 3.69, 8.986], [3.948, 6.074, 11.429], [0.844, 1.93, 6.537], [7.196, 6.24, 8.03], [6.655, 10.052, 5.679], [10.175, 5.834, 5.55], [1.606, 1.896, 11.409], [2.965, 7.302, 11.857], [2.39, 1.992, 7.1], [0.7, 8.07, 10.667], [2.808, 0.883, 10.975], [7.415, 8.677, 6.073], [9.065, 9.464, 12.276], [9.968, 3.132, 10.227], [3.08, 0.927, 9.394], [9.21, 0.554, 8.206], [8.287, 7.394, 8.448], [0.12, 2.551, 11.599], [6.299, 2.237, 5.815], [8.869, 8.301, 5.429], [2.264, 8.402, 10.85], [10.222, 1.77, 7.736], [7.476, 5.209, 12.727], [7.071, 0.55, 11.624], [6.246, 4.498, 12.052], [7.6, 8.695, 7.716], [9.022, 0.288, 9.806], [2.43, 9.941, 7.34], [10.392, 5.207, 13.324], [3.481, 6.233, 15.662], [10.108, 7.476, 18.95], [6.597, 2.273, 18.256], [6.605, 8.604, 22.899], [6.644, 3.936, 16.814], [9.996, 9.574, 15.456], [3.107, 8.607, 22.901], [1.844, 0.114, 17.177], [5.445, 7.341, 17.002], [1.397, 6.495, 18.756], [10.223, -0.214, 19.062], [4.852, 6.201, 20.897], [6.64, 2.599, 15.395], [8.32, 0.495, 14.398], [4.85, 2.204, 22.473], [10.103, 6.165, 22.858], [1.353, 8.926, 21.088], [3.103, 3.352, 22.91], [10.235, 5.012, 19.172], [6.601, 0.911, 22.844], [9.167, 2.026, 16.761], [3.104, 10.041, 21.368], [1.346, 0.956, 20.888], [6.605, 10.042, 21.371], [4.849, 0.951, 20.887], [5.029, 8.017, 14.241], [10.105, 10.046, 21.374], [10.105, 8.609, 22.906], [10.0, 2.393, 19.105], [4.854, 8.924, 21.082], [8.354, 0.955, 20.892], [4.855, 7.458, 22.478], [1.305, 1.221, 18.873], [8.312, 1.203, 18.681], [1.351, 2.204, 22.478], [2.412, 1.417, 15.637], [6.598, 3.352, 22.901], [10.154, 3.713, 17.561], [8.324, 6.332, 18.785], [9.939, 8.922, 17.433], [8.356, 7.458, 22.478], [6.614, 7.602, 19.187], [6.602, 4.792, 21.377], [3.102, 4.793, 21.383], [3.164, 3.654, 17.68], [2.817, 3.556, 15.48], [1.354, 7.46, 22.483], [10.102, 0.913, 22.848], [1.314, 5.175, 17.011], [3.023, 5.086, 19.197], [6.562, -0.115, 19.212], [10.104, 4.795, 21.384], [8.357, 6.204, 20.896], [4.991, 6.33, 18.76], [2.871, -0.234, 19.335], [4.127, 1.938, 16.959], [8.354, 3.678, 21.091], [8.358, 8.926, 21.085], [4.895, 4.671, 17.434], [3.104, 6.165, 22.854], [8.307, 7.7, 17.254], [3.099, 0.91, 22.839], [1.353, 3.679, 21.096], [6.607, 6.162, 22.848], [6.612, 8.933, 17.621], [6.132, 10.117, 15.829], [4.849, 3.675, 21.086], [8.352, 2.206, 22.478], [10.101, 3.355, 22.91], [4.81, 1.072, 18.678], [3.164, 2.316, 19.21], [1.35, 6.206, 20.9], [6.719, 1.01, 14.805], [8.039, 7.733, 14.36], [8.413, 4.764, 17.331], [6.485, 5.498, 15.34], [7.86, 6.017, 14.225], [2.872, 9.131, 17.922], [8.878, 9.159, 13.982], [4.544, 9.732, 17.672], [4.82, 9.662, 14.571], [3.262, 7.583, 18.854], [6.65, 5.071, 19.225], [5.553, 0.485, 13.621], [1.381, 2.599, 17.349], [9.381, 5.156, 14.579], [0.681, 1.559, 14.842], [5.133, 6.683, 15.382], [3.258, -0.195, 14.871], [9.71, 0.909, 15.428], [0.201, 3.778, 12.65], [2.192, 5.196, 15.324], [8.281, -0.31, 17.398], [1.437, 8.144, 17.394]]}, "run_times": ["melt and quench of 2 cells with the learned potential PET-MAD, 64 runs (166 atoms): 2,075 to 5,449 s each on 4 vCPUs (AMD EPYC, Intel Xeon).", "r²SCAN relaxation, 128 runs (166 atoms): 101 to 726 s each on 16 vCPUs (AMD EPYC, Intel Xeon).", "HSE06 single point, 4 runs (166 atoms): 355 to 490 s each on 16 vCPUs (AMD EPYC)."]}